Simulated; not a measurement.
{"formula": "TiVPt2", "space_group": "P4/mmm", "property": "plasma frequency and Fermi velocity", "method": {"name": "r²SCAN", "program": "The DFT code and BoltzTraP2 26.3.1", "known_error": "In our tests on 28 metals, its plasma frequencies missed the measured ones by 13% in the median and were mostly too high, most of all in the magnets Fe and FeSn, at 1.7 and 2.6 times the measured."}, "notes": ["BoltzTraP2 interpolated the bands from 283 irreducible k-points. The sums over the Fermi surface are at 300 K, without spin–orbit coupling, averaged over magnetic domains. The plasma frequency is Drude's, unscreened. All electrons are taken to have one mean free path λ, which isn't calculated. Correlations that make electrons heavier are left out.", "These are the figures of the magnetic order that is given, and can change much with that order.", "The remaining notes are on the crystal's structure and ground state.", "r²SCAN can give a metal moments that are too large, or that the real one lacks, and can choose the wrong order."], "caution": "The crystal's structure or ground state is in some doubt; see the notes after the results.", "structure": {"cell": {"a": 3.913, "c": 3.883}, "sites": [["Ti", "1a", 0, 0, 0], ["V", "1c", 0.5, 0.5, 0], ["Pt", "2e", 0, 0.5, 0.5]], "relaxed_in": "r²SCAN", "starting_structure": "a calculated one from the Alexandria database"}, "values": {"plasma_frequency_eV": 4.02, "rms_fermi_velocity_1e5_m_per_s": 4.26, "resistivity_times_mean_free_path_1e-16_ohm_m2": 14.4, "lowest_plasma_frequency_eV": 3.71, "highest_plasma_frequency_eV": 4.57, "resistivity_times_mean_free_path_along_best_axis_1e-16_ohm_m2": 10.9, "resistivity_times_mean_free_path_along_worst_axis_1e-16_ohm_m2": 17.1}, "ground_state": {"method": "r²SCAN", "program": "dft", "energy_above_hull_meV_per_atom": 0, "magnetic_order": "antiferromagnetic"}, "notes_on_the_results": {"notes": ["The plasma frequency is 3.71 eV in the ab plane and 4.57 along c, with a root mean square of 4.02. On their own k-mesh, these sums have 0.51 states per eV and atom at the Fermi level.", "The resistivity times λ is 17.1 × 10⁻¹⁶ Ω m² in the ab plane and 10.9 along c, with a harmonic mean of 14.4.", "The remaining notes are on the crystal's structure and ground state.", "In its magnetic order, a distortion strains the crystal by up to 0.3%, which is averaged out in the structure that is given."]}, "run_times": {"this_property": ["r²SCAN single point with band energies, 3 runs (8 atoms, 800 k-points, spin-polarised): from 17 s (bands at 111 k-points) to 36 s (bands at 320 k-points) on 16 vCPUs (AMD EPYC), summing to 77 s.", "BoltzTraP2, band interpolation and Boltzmann transport, 2 runs (8 atoms, 16 bands): 6 s (111 irreducible k-points) and 7 s (283 irreducible k-points) on 4 vCPUs (Intel Xeon).", "Together these used 21 vCPU-minutes."]}}